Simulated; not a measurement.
{"formula": "Rb2NaGaBi2", "space_group": "Ibam", "property": "relaxed structure and formation energy", "method": {"name": "r²SCAN+rVV10", "program": "dft"}, "notes": ["A learned potential took the relaxation's first steps, and DFT finished it. No distortion of lower symmetry was looked for, except any that an order of spins or orbitals brings, so the crystal may be unstable against one.", "The values with spin–orbit coupling rest on a further run, with no atom moved. All the others leave it out.", "The hull is built from a list of measured and predicted phases of these elements, in the same method. Most of those were relaxed by a learned potential and then loosely by DFT, which in a few left the potential's cell as it was.", "Without spin–orbit coupling, which lowers free atoms of Tl, Pb, Bi and Po, the cohesive energy is too high.", "The formation energy is relative to bcc Rb, bcc Na, α-Ga and rhombohedral Bi.", "Our list of phases has no other structure of this formula, so none was compared.", "Its two gaps alone don't show whether spin–orbit coupling has inverted the bands.", "Without spin–orbit coupling, the gap in r²SCAN+rVV10 of a compound of Pb, Bi or Po can be far wider than the real one, as it is in PbTe and Bi₂Te₃.", "With spin–orbit coupling a gap in r²SCAN+rVV10 is usually too narrow, unless the bands are inverted, so it needn't be nearer the real one than the gap without."], "caution": "Some of these results are doubtful; see the notes after them.", "structure": {"cell": {"a": 7.308, "b": 16.317, "c": 7.251}, "sites": [["Rb", "8j", 0.2364, 0.1673, 0], ["Na", "4a", 0, 0, 0.25], ["Ga", "4b", 0.5, 0, 0.25], ["Bi", "8j", 0.2077, 0.4037, 0]], "relaxed_in": "r²SCAN+rVV10", "before_relaxation": {"source": "a calculated one, made by putting other elements into a structure from the Materials Project or the Crystallography Open Database and relaxing it with the learned potential PET-OMat", "space_group": "Ibam", "cell": {"a": 7.405, "b": 16.826, "c": 7.405}, "sites": [["Rb", "8j", 0.2393, 0.1667, 0], ["Na", "4a", 0, 0, 0.25], ["Ga", "4b", 0.5, 0, 0.25], ["Bi", "8j", 0.2076, 0.4032, 0]]}}, "values": {"formation_energy_eV_per_atom": -0.471, "energy_above_hull_meV_per_atom": 0, "cohesive_energy_eV_per_atom": 2.29, "band_gap_eV": 0.59, "gap_is_direct": true, "least_direct_gap_eV": 0.59, "density_g_per_cm3": 5.24, "volume_Å3_per_atom": 36.03, "magnetic_order": "none", "formation_energy_with_spin_orbit_eV_per_atom": -0.464, "band_gap_with_spin_orbit_eV": 0.12, "least_direct_gap_with_spin_orbit_eV": 0.12, "dimensions_of_bonding": 3, "is_polar": false, "nearest_neighbours_Å": {"Ga–Bi": 2.84, "Na–Bi": 3.21, "Rb–Bi": 3.63}, "neighbours": {"Rb": "6 Bi at 3.63 to 4.32 Å, 2 Na at 3.70 Å, 2 Ga at 3.80 Å and 4 Rb (2 at 4.52 and 2 at 4.54 Å)", "Na": "4 Bi at 3.21 Å, 2 Na at 3.63 Å, 2 Ga at 3.65 Å and 4 Rb at 3.70 Å", "Ga": "4 Bi at 2.84 Å, 2 Ga at 3.63 Å, 2 Na at 3.65 Å and 4 Rb at 3.80 Å", "Bi": "2 Ga at 2.84 Å (79° apart), 2 Na at 3.21 Å and 5 Rb at 3.63 to 4.03 Å [1 more Rb at 4.32 Å]"}, "lowest_mixture_of_other_formulas": [{"formula": "Rb2GaBi2", "space_group": "Pnma", "share_of_atoms": 0.585, "formation_energy_eV_per_atom": -0.439, "structure_is_by_analogy": true}, {"formula": "Na3Bi", "space_group": "P6_3/mmc", "share_of_atoms": 0.222, "formation_energy_eV_per_atom": -0.495, "structure_is_from": "the Materials Project"}, {"formula": "Rb6GaBi3", "space_group": "P2_1/m", "share_of_atoms": 0.146, "formation_energy_eV_per_atom": -0.49, "structure_is_by_analogy": true}, {"formula": "RbGa3", "space_group": "I-4m2", "share_of_atoms": 0.047, "formation_energy_eV_per_atom": -0.231, "structure_is_from": "the Materials Project"}], "energy_above_that_mixture_meV_per_atom": -22}, "notes_on_the_results": {"notes": ["With a gap as narrow as this crystal's, r²SCAN+rVV10 can put the wrong valley lowest, as it does in Ge.", "The relaxed crystal is itself among the listed phases, one from OQMD.", "No moments survive from a start with parallel spins.", "The band gap is direct, at Γ. The valence bands are as high at a point near k = (0, 0.33, 0), to within 0.01 eV. Here k is in the reciprocal axes of the conventional cell."], "on_the_method": {"known_error": "On compounds with a large volume per atom in our tests, it missed measured formation enthalpies by 0.06 eV per atom and volumes by 1.7% on average. Its competing phases and elements may have used any of our builds. Put on one zero, their energies agreed within 0.13 meV per atom in nine of ten, but about one magnetic run in fifty ended in another state."}}, "run_times": {"relaxation_and_ground_state": ["r²SCAN+rVV10 single point, 2 runs (12 atoms): 20 s (32 k-points) and 26 s (3×3×3 k-mesh, spin-polarised) on 4 vCPUs (Intel Xeon).", "r²SCAN+rVV10 relaxation, 2 runs (12 atoms): 7 s (96 k-points, 2 steps) and 20 s (48 k-points, 6 steps) on 16 vCPUs.", "r²SCAN+rVV10 single point with band energies, 2 runs (12 atoms, 72 k-points): 7 s (bands at 17 k-points) and 12 s (bands at 54 k-points) on 16 vCPUs.", "r²SCAN+rVV10+SOC single point with band energies, 2 runs (12 atoms, 32 k-points): 17 s (with a search for the band edges over many further k-points) and 21 s (bands at 10 k-points) on 16 vCPUs.", "Together these used 25 vCPU-minutes."]}}